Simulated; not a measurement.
{"formula": "Cr6C3N", "space_group": "C2/m", "property": "Bader charges", "method": {"name": "r²SCAN, with Bader's analysis of the density", "program": "our DFT code", "known_error": "In our tests on over 100 crystals, our DFT code's and VASP's mean charges of an element differed by 0.01 e in the median, and by about 0.3 e at most, in perchlorates, where our DFT code's match a calculation with all the electrons."}, "notes": ["Sites are numbered by element in the order of the structure's list, and are given only where an element's atoms differ by 0.05 e or more.", "A Bader charge is not an oxidation state: in a salt it's usually smaller, and in an alloy it also counts how the atoms share the space.", "Our own script averages the atoms' charges, and gives any maximum of the density on a bond between two like atoms of a non-metal or metalloid to those atoms.", "Electrons between the atoms, as in an electride, count as an atom's unless the density has a maximum there.", "The remaining notes are on the crystal's structure and ground state.", "r²SCAN can give a metal moments that are too large, or that the real one lacks, and can choose the wrong order.", "r²SCAN puts the magnetic metals Cr, Fe and Co too low in energy beside many of their compounds, so this crystal's energy above the hull may be too high."], "caution": "The crystal's structure or ground state is in some doubt; see the notes after the results.", "values": {"mean_charges_e": {"Cr": 1.05, "C": -1.55, "N": -1.63}, "charges_of_unlike_sites_e": {"Cr1": 1.08, "Cr2": 0.95, "Cr3": 1.11}, "mean_basin_volumes_Å3": {"Cr": 9.1, "C": 9.9, "N": 9.6}}, "structure": {"cell": {"a": 9.458, "b": 2.804, "c": 7.091, "beta": 94.93}, "sites": [["Cr", "4i", 0.0883, 0, 0.2615], ["Cr", "4i", 0.3546, 0, 0.4039], ["Cr", "4i", 0.3594, 0, 0.0615], ["C", "2a", 0, 0, 0], ["C", "4i", 0.2595, 0, 0.7839], ["N", "2c", 0, 0, 0.5]], "relaxed_in": "r²SCAN", "starting_structure": "a calculated one from the Alexandria database"}, "ground_state": {"method": "r²SCAN", "program": "our DFT code", "energy_above_hull_meV_per_atom": 66, "magnetic_order": "antiferromagnetic"}, "notes_on_the_results": {"notes": ["The remaining notes are on the crystal's structure and ground state.", "In its magnetic order, a distortion strains the crystal by up to 0.5% and shifts atoms by up to 0.02 Å, which is averaged out in the structure that is given."]}, "run_times": {"this_property": ["Our DFT code, r²SCAN single point with Bader charges (20 atoms, 576 k-points, spin-polarised): 3.7 min on 16 vCPUs (AMD EPYC)."]}}